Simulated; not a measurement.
{"formula": "Nb2Te", "space_group": "C2/m", "property": "plasma frequency and Fermi velocity", "method": {"name": "r²SCAN", "program": "The DFT code and BoltzTraP2 26.3.1", "known_error": "In our tests on 28 metals, its plasma frequencies missed the measured ones by 13% in the median and were mostly too high, most of all in the magnets Fe and FeSn, at 1.7 and 2.6 times the measured."}, "notes": ["BoltzTraP2 interpolated the bands from 4752 irreducible k-points. The sums over the Fermi surface are at 300 K, without spin–orbit coupling. The plasma frequency is Drude's, unscreened. All electrons are taken to have one mean free path λ, which isn't calculated. Correlations that make electrons heavier are left out."], "caution": "The crystal's structure or ground state is in some doubt; see the notes after the results.", "structure": {"cell": {"a": 14.726, "b": 3.559, "c": 9.594, "beta": 91.93}, "sites": [["Nb", "4i", 0.0863, 0, 0.4179], ["Nb", "4i", 0.2165, 0, 0.1355], ["Nb", "4i", 0.2576, 0, 0.6206], ["Nb", "4i", 0.4097, 0, 0.3603], ["Te", "4i", 0.1373, 0, 0.8635], ["Te", "4i", 0.4271, 0, 0.8097]], "relaxed_in": "r²SCAN", "starting_structure": "a calculated one from the Alexandria database"}, "values": {"plasma_frequency_eV": 2.13, "rms_fermi_velocity_1e5_m_per_s": 2.62, "resistivity_times_mean_free_path_1e-16_ohm_m2": 31.4, "lowest_plasma_frequency_eV": 1.88, "highest_plasma_frequency_eV": 2.29, "resistivity_times_mean_free_path_along_best_axis_1e-16_ohm_m2": 27.9, "resistivity_times_mean_free_path_along_worst_axis_1e-16_ohm_m2": 40.5}, "ground_state": {"method": "r²SCAN", "program": "dft", "energy_above_hull_meV_per_atom": 19, "magnetic_order": "none"}, "notes_on_the_results": {"notes": ["The plasma frequency is 2.29 eV at 8° from a, 2.20 along b and 1.88 at 8° from the normal to the ab plane, with a root mean square of 2.13. On their own k-mesh, these sums have 0.53 states per eV and atom at the Fermi level.", "The resistivity times λ is 27.9 × 10⁻¹⁶ Ω m² at 13° from a, 28.5 along b and 40.5 at 13° from the normal to the ab plane, with a harmonic mean of 31.4.", "The remaining notes are on the crystal's structure and ground state.", "Another structure of this formula, one built by analogy with a form of Ta₂Se, in space group P4/nmm, lies 13 meV per atom below the crystal."]}, "run_times": {"this_property": ["r²SCAN single point with band energies, 13 runs (12 atoms, 180 k-points): from 16 s (bands at 96 k-points) to 69 s (bands at 898 k-points) on 16 vCPUs (AMD EPYC), summing to 8.2 min.", "BoltzTraP2, band interpolation and Boltzmann transport, 4 runs (12 atoms, 8 bands): from 3 s (239 irreducible k-points) to 18 s (1,796 irreducible k-points) on 4 vCPUs (AMD EPYC), summing to 29 s.", "BoltzTraP2, band interpolation and Boltzmann transport (12 atoms, 8 bands, 4,752 irreducible k-points): 55 s on 32 vCPUs (AMD EPYC).", "Together these used 2.7 vCPU-hours."]}}